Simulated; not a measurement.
{"formula": "CsReOF6", "space_group": "P2_1/c", "property": "electronic permittivity and Born charges", "method": {"name": "HSE06 perturbation theory, with the ions held, on the structure from r²SCAN", "program": "dft", "known_error": "In our tests of HSE06 on 19 crystals without moments, the electronic permittivity was typically 2% from the measured one, and at worst 35% too low."}, "notes": ["The indices and the reflectance, at normal incidence, hold well below the gap and above the vibrations, and the polarisability is by Clausius and Mossotti's relation. A single permittivity is a mean over directions, and the single index and the reflectance follow from the mean electronic permittivity. The principal indices are listed lowest first, and the birefringence is their spread.", "Tensors have x along a and y in the plane of a and b, and a Born tensor is that of the atom at its site's listed position, with a row for each direction of the field. An element's sites are numbered in the structure's order.", "The structure's stability wasn't tested in HSE06.", "The values leave out spin–orbit coupling.", "The remaining notes are on the crystal's structure and ground state.", "The gap of a halide in r²SCAN is typically 25 to 35% too narrow, by our tests.", "With spin–orbit coupling a gap in r²SCAN is usually too narrow, so it needn't be nearer the real one than the gap without."], "caution": "The crystal's structure or ground state is in some doubt; see the notes after the results.", "structure": {"cell": {"a": 8, "b": 7.17, "c": 10.706, "beta": 92.62}, "sites": [["Cs", "4e", 0.2134, 0.2325, 0.496], ["Re", "4e", 0.2809, 0.7069, 0.7464], ["O", "4e", 0.4195, 0.7335, 0.6349], ["F", "4e", 0.1095, 0.6123, 0.6328], ["F", "4e", 0.1239, 0.6673, 0.8754], ["F", "4e", 0.1435, 0.5901, 0.1915], ["F", "4e", 0.2949, 0.0606, 0.2437], ["F", "4e", 0.3502, 0.579, 0.3393], ["F", "4e", 0.4456, 0.6299, 0.87]], "relaxed_in": "r²SCAN", "starting_structure": "a calculated one from the Materials Project"}, "values": {"electronic_permittivity": 2.27, "refractive_index": 1.51, "principal_refractive_indices": [1.504, 1.506, 1.513], "birefringence": 0.009, "reflectance_below_the_gap": 0.041, "electronic_polarisability_Å3_per_formula_unit": 10.9, "electronic_permittivity_tensor": [[2.28, 0, -0.01], [0, 2.27, 0], [-0.01, 0, 2.27]], "born_charges_e": [{"site": "Cs", "mean": 1.42, "tensor": [[1.44, -0.04, 0.01], [0.01, 1.37, 0.09], [-0.05, 0.06, 1.45]]}, {"site": "Re", "mean": 4.88, "tensor": [[4.81, -0.02, 0.06], [0.09, 4.99, -0.06], [0.17, -0.03, 4.85]]}, {"site": "O", "mean": -0.9, "tensor": [[-1.11, -0.07, 0.62], [-0.12, -0.49, 0.12], [0.59, 0.09, -1.09]]}, {"site": "F1", "mean": -0.87, "tensor": [[-1.07, -0.29, -0.58], [-0.29, -0.56, -0.31], [-0.58, -0.3, -0.96]]}, {"site": "F2", "mean": -1.15, "tensor": [[-1.36, -0.13, 0.76], [-0.16, -0.7, 0.21], [0.73, 0.18, -1.37]]}, {"site": "F3", "mean": -0.83, "tensor": [[-0.8, -0.56, -0.22], [-0.52, -1.15, -0.38], [-0.21, -0.37, -0.54]]}, {"site": "F4", "mean": -0.88, "tensor": [[-0.41, -0.11, 0.04], [-0.05, -1.7, 0.02], [0.05, 0.04, -0.53]]}, {"site": "F5", "mean": -0.83, "tensor": [[-0.48, 0.32, -0.14], [0.29, -1.27, 0.6], [-0.1, 0.55, -0.74]]}, {"site": "F6", "mean": -0.85, "tensor": [[-1.02, 0.23, -0.56], [0.22, -0.48, 0.27], [-0.61, 0.25, -1.06]]}]}, "ground_state": {"method": "r²SCAN", "program": "dft", "energy_above_hull_meV_per_atom": 0, "magnetic_order": "none"}, "notes_on_the_results": {"notes": ["The remaining notes are on the crystal's structure and ground state.", "The crystal's relaxation moved far from the starting structure.", "The ground state's band edges weren't searched for again with spin–orbit coupling, so its gap with that may be too wide."]}, "run_times": {"this_property": ["HSE06 single point (36 atoms, 4 k-points): 21 s on 16 vCPUs (Intel Xeon).", "HSE06 DFPT permittivity and Born charges with their ground state (36 atoms, 4 k-points, further k-points of its own for the field's response): 1.8 min on 16 vCPUs (Intel Xeon).", "Together these used 34 vCPU-minutes."]}}